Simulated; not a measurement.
{"formula": "Li8TaNb7O24", "space_group": "R3", "property": "pair of antisites", "of": {"defect": "Nb and Ta on each other's sites", "charge": 0}, "method": {"name": "r²SCAN supercell, relaxed in a fixed cell", "program": "dft", "known_error": "It wasn't checked against measurement; in seven tests a larger cell changed it by up to 0.34 eV, and may change it by more where the two atoms aren't neighbours or leave their sites."}, "notes": ["Two nearby atoms of unlike elements, from among Li, Nb and Ta, were exchanged in a supercell of 80 atoms that repeats every 10.3 Å, and all atoms were relaxed in the fixed cell.", "Only the neutral defect was calculated, though in a crystal with a gap a charged one may cost less.", "An element's sites are numbered in the order in which the structure lists them.", "The values leave out spin–orbit coupling.", "The remaining notes are on the crystal's structure and ground state.", "In a wide-gap oxide of Ti, V, Nb, Ta, Mo or W, the gap in r²SCAN is typically 0 to 15% below the measured edge of absorption, by our tests."], "values": {"energy_to_exchange_two_nearby_atoms_eV": 0.0}, "structure": {"cell": {"a": 10.274, "c": 13.874}, "sites": [["Li", "3a", 0, 0, 0], ["Li", "3a", 0, 0, 0.4978], ["Li", "9b", 0.0001, 0.4999, 0.4984], ["Li", "9b", 0.1666, 0.8326, 0.3323], ["Ta", "3a", 0, 0, 0.7836], ["Nb", "3a", 0, 0, 0.2802], ["Nb", "9b", 0.0021, 0.5017, 0.281], ["Nb", "9b", 0.1666, 0.8334, 0.1135], ["O", "9b", 0.0222, 0.1717, 0.2171], ["O", "9b", 0.022, 0.3508, 0.7168], ["O", "9b", 0.0225, 0.6721, 0.2174], ["O", "9b", 0.0237, 0.8515, 0.7173], ["O", "9b", 0.1494, 0.4777, 0.217], ["O", "9b", 0.1497, 0.6719, 0.7173], ["O", "9b", 0.1616, 0.0185, 0.8834], ["O", "9b", 0.1615, 0.1445, 0.3839]], "relaxed_in": "r²SCAN", "starting_structure": "an ordered model of a disordered alloy, made by putting other elements into a structure from the Materials Project or the Crystallography Open Database and relaxing it with the learned potential PET-OMat"}, "ground_state": {"method": "r²SCAN", "program": "dft", "energy_above_hull_meV_per_atom": 0, "magnetic_order": "none"}, "notes_on_the_results": {"notes": ["The cheapest pair is Nb2–Ta (3.77 Å), whose exchange takes 0.00 eV.", "The mean distance to the atoms that were nearest to each site goes from 1.88 to 1.90 Å with Ta on Nb2's site (3 O) and from 2.00 to 2.00 Å with Nb on Ta's site (6 O, which end at 1.88 to 2.13 Å).", "The crystal's gap in r²SCAN is 4.01 eV, and the swap leaves no level deep in it, and no free electrons or holes.", "A learned potential (PET-OMat) gave DFT its first guesses, and found no other low minimum by pushing the atoms around this pair, leaving aside any in which it goes back. Also relaxed: Nb2–Ta (3.75 Å), at the same energy; Nb3–Ta (5.14 Å), at the same energy; Nb1–Ta (6.38 Å), 0.01 eV higher; another Nb1–Ta (6.38 Å), 0.01 eV higher; Nb1–Ta (6.35 Å), 0.01 eV higher; another Nb1–Ta (6.35 Å), 0.01 eV higher; Nb3–Ta (5.45 Å), 0.01 eV higher; another Nb3–Ta (5.45 Å), 0.01 eV higher. Further pairs were relaxed only with that potential, which puts Li3–Ta (3.04 Å), Li4–Nb2 (3.03 Å), Li4–Nb2 (3.05 Å) and 16 more higher, though it can misrank them."]}, "run_times": {"this_property": ["The learned potential PET-OMat, relaxations of a supercell with an antisite pair (80 atoms, 28 defect positions): 94 s on 16 vCPUs (Intel Xeon).", "r²SCAN relaxation in a fixed cell, 7 runs (80 atoms, 2×2×2 k-mesh, 5 steps): 16 to 30 s each on 16 vCPUs (AMD EPYC), summing to 2.7 min.", "r²SCAN single point, 19 runs: from 12 s (40 atoms, 50 k-points) to 54 s (80 atoms, 25 k-points) on 16 vCPUs (AMD EPYC), summing to 9.2 min.", "r²SCAN single point (40 atoms, 16 k-points): 16 s on 4 vCPUs (AMD EPYC).", "Together these used 3.6 vCPU-hours.", "Its runs, timed or not, include those on the perfect crystal."]}}